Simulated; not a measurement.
{"formula": "WSiO5", "space_group": "C2/c", "property": "Seebeck coefficient against doping and temperature", "of": {"carriers": "electrons"}, "method": {"name": "Boltzmann equation at a constant relaxation time, on r²SCAN's bands with spin–orbit coupling", "program": "The DFT code and BoltzTraP2 26.3.1"}, "notes": ["BoltzTraP2 interpolated the bands from 327 k-points that symmetry leaves distinct, and misses further points near the edges by about 1 meV.", "Each mass is that of one parabolic band with as many electrons and the same conductivity or Seebeck coefficient.", "While one sign of carrier conducts, the coefficient depends on how the relaxation time changes with energy, and not on its length. The second set of values has scattering in proportion to the density of states, which in doped crystals missed measurements by more, nearly always falling short, and sometimes had the wrong sign.", "Doping only moves the Fermi level in the static crystal's bands, which is crude at 10²¹ per cm³. Phonon drag and polarons are left out, and whether the crystal can be so doped or so heated isn't calculated.", "The remaining notes are on the crystal's structure and ground state.", "The gap in r²SCAN is typically 20 to 30% too narrow, by our tests."], "caution": "Some of these results are doubtful; see the notes after them.", "values": {"net_doping_per_cm3": [1e+18, 1e+19, 1e+20, 1e+21], "seebeck_coefficient_microvolt_per_K": {"300 K": [-642, -444, -252, -90], "600 K": [-729, -531, -334, -148], "900 K": [-775, -577, -379, -187]}, "seebeck_coefficient_with_scattering_by_density_of_states_microvolt_per_K": {"300 K": [-573, -376, -192, -63], "600 K": [-682, -484, -289, -120], "900 K": [-736, -538, -342, -157]}, "seebeck_coefficient_by_axis_microvolt_per_K": {"best conducting": {"300 K": [-651, -454, -262, -99], "600 K": [-742, -544, -347, -160], "900 K": [-788, -589, -391, -198]}, "second": {"300 K": [-626, -428, -235, -59], "600 K": [-689, -491, -293, -95], "900 K": [-718, -520, -321, -120]}, "third": {"300 K": [-564, -366, -170, -49], "600 K": [-660, -462, -268, -116], "900 K": [-740, -542, -348, -184]}}, "conductivity_over_relaxation_time_1e18_per_ohm_m_s": {"300 K": [0.02, 0.2, 2.0, 17], "600 K": [0.017, 0.17, 1.7, 16], "900 K": [0.016, 0.16, 1.6, 15]}, "conductivity_over_relaxation_time_by_axis_1e18_per_ohm_m_s": {"best conducting": {"300 K": [0.043, 0.43, 4.2, 40], "600 K": [0.04, 0.4, 4.0, 39], "900 K": [0.039, 0.39, 3.9, 38]}, "second": {"300 K": [0.016, 0.16, 1.5, 11], "600 K": [0.011, 0.11, 1.1, 8.1], "900 K": [0.0079, 0.079, 0.77, 6.0]}, "third": {"300 K": [0.002, 0.02, 0.17, 0.53], "600 K": [0.00094, 0.0093, 0.086, 0.53], "900 K": [0.00065, 0.0065, 0.063, 0.5]}}, "fermi_level_above_the_conduction_band_bottom_eV": {"300 K": [-0.13, -0.07, 0.0, 0.1], "600 K": [-0.31, -0.19, -0.07, 0.08], "900 K": [-0.52, -0.34, -0.16, 0.04]}, "conductivity_mass_in_electron_masses": {"300 K": [1.4, 1.4, 1.4, 1.6], "600 K": [1.6, 1.6, 1.6, 1.8], "900 K": [1.8, 1.8, 1.8, 1.9]}, "seebeck_mass_in_electron_masses": {"300 K": [3.2, 3.2, 3.2, 3.2], "600 K": [3.1, 3.1, 3.1, 3.0], "900 K": [3.0, 3.0, 2.9, 2.9]}, "highest_power_factor_over_relaxation_time_1e10_W_per_m_K2_s": {"300 K": 16, "600 K": 35, "900 K": 52}, "doping_at_that_power_factor_per_cm3": {"300 K": 4e+20, "600 K": 8e+20, "900 K": 1e+21}, "seebeck_coefficient_at_that_power_factor_microvolt_per_K": {"300 K": -149, "600 K": -163, "900 K": -187}, "gap_of_these_bands_eV": 2.83}, "structure": {"cell": {"a": 7.431, "b": 7.417, "c": 7.341, "beta": 119.5}, "sites": [["W", "4a", 0, 0, 0], ["Si", "4e", 0, 0.3775, 0.25], ["O", "4e", 0, 0.9345, 0.25], ["O", "8f", -0.001, 0.2457, 0.072], ["O", "8f", 0.2054, 0.5005, 0.3517]], "relaxed_in": "r²SCAN", "starting_structure": "a calculated one from the Alexandria database"}, "ground_state": {"method": "r²SCAN", "program": "dft", "energy_above_hull_meV_per_atom": 62, "magnetic_order": "none"}, "notes_on_the_results": {"notes": ["The bands have a gap of 2.83 eV, against a gap of 2.89 eV without spin–orbit coupling.", "Within 0.3 eV of their bottom, the conduction bands have minima at the zone-boundary point k = (0.5, 0.5, 0) (2 valleys). Here k is in the reciprocal axes of the conventional cell. Valleys with a barrier of under 15 meV between them count as one.", "The values without an axis are for grains of all orientations side by side. In so low a symmetry the axes are the conductivity's principal ones, which are found anew at each doping and temperature. It can conduct under 5% as well along the third as it does at best, so the coefficient there is of little use.", "The highest power factor is sought among the dopings of 10¹⁷ to 10²¹ per cm³ that give the coefficient the carriers' own sign, and leave the Fermi level within 0.5 eV of the gap. At 900 K it is still rising at one of those limits."], "on_the_method": {"known_error": "In our only tests with gaps over 1 eV in r²SCAN, on three oxides and TiCoSb, whose gaps reach 2.2 eV, it fell short of all 14 measured coefficients, typically by a third."}}, "run_times": {"this_property": ["r²SCAN+SOC single point with band energies, 2 runs (14 atoms, 54 k-points): 17 s (bands at 70 k-points) and 47 s (bands at 281 k-points) on 16 vCPUs (AMD EPYC).", "BoltzTraP2, band interpolation and Boltzmann transport (14 atoms, 13 bands, 327 irreducible k-points): 7 s on 4 vCPUs (AMD EPYC).", "BoltzTraP2, band interpolation and search for valleys (14 atoms, 13 bands, 327 irreducible k-points): 3 s on 4 vCPUs (AMD EPYC).", "Together these used 18 vCPU-minutes."]}}